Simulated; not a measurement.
{"formula": "GaSb", "space_group": "F-43m", "property": "the elastic constants, and the bulk, shear and Young's moduli", "method": {"name": "small strains, starting from the crystal as relaxed in SCAN", "program": "VASP 6.6.1", "run_in": "SCAN", "as_run": ["VASP strained the relaxed crystal, in SCAN."], "in_general": "The cell is strained slightly along each independent direction, its atoms are relaxed, and the elastic constants are read from the stresses, in the ground state's own method and magnetic order. The moduli are Hill's means for a dense polycrystal at 0 K. They say how a perfect crystal gives at first, and nothing of when it yields or breaks. Our DFT code, VASP or ABINIT gives the forces and stresses, and our own scripts fit the constants to them. Outside our DFT code they also relax the atoms, and they correct VASP's stress for its cutoff."}, "notes": ["VASP strained the relaxed crystal, in SCAN."], "structure": {"cell": {"a": 6.119}, "sites": [["Ga", "4a", 0, 0, 0], ["Sb", "4c", 0.25, 0.25, 0.25]], "relaxed_in": "SCAN", "starting_structure": "a calculated one from the Materials Project"}, "values": {"bulk_modulus_in_GPa": 55, "shear_modulus_in_GPa": 34, "Young's_modulus_in_GPa": 85}, "notes_on_the_results": {"notes": ["Elastic constants in GPa (atoms relaxed under strains of about 2%): C₁₁ = 86.7, C₁₂ = 39.0, C₄₄ = 43.3.", "A polycrystal, by Hill's mean: bulk modulus 54.9 GPa, shear modulus 34.1 GPa, Young's modulus 84.7 GPa, Poisson's ratio 0.24."]}, "run_times": {"this_calculation": ["The learned potential PET-OMat, finite-difference Hessian to precondition DFT's relaxation, 2 runs (2 atoms): 9 s each on 4 vCPUs (AMD EPYC).", "VASP, SCAN relaxation in a fixed cell for the elastic constants, 2 runs (2 atoms, 19×19×19 k-mesh): 22 min (3 steps) and 24 min (4 steps) on 16 vCPUs (AMD EPYC).", "Together these used 12 vCPU-hours."]}}